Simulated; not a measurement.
{"formula": "Sr2B2O5", "space_group": "P-1", "property": "spin–orbit splittings at the band edges", "method": {"name": "r²SCAN with spin–orbit coupling", "program": "dft", "known_error": "In our tests on 11 semiconductors with no atom heavier than tellurium, r²SCAN's split-off energies were typically 5% under the measured ones (in Carrier and Wei, arXiv:cond-mat/0403409), while its gaps are usually too narrow, and its spin splittings have had only one test against measurement (Sakano et al., arXiv:1205.3005)."}, "notes": ["The bands, and so the gap, were made self-consistent with spin–orbit coupling, with no atom moved.", "The crystal has an inversion, which with time reversal keeps every level twofold, so no band's spins are split.", "Coordinates of k are in the reciprocal axes of the conventional cell.", "The remaining notes are on the crystal's structure and ground state.", "The gap in r²SCAN is typically 20 to 30% too narrow, by our tests."], "caution": "The crystal's structure or ground state is in some doubt; see the notes after the results.", "values": {"r²SCAN_gap_without_the_coupling_eV": 4.61, "r²SCAN_gap_with_the_coupling_eV": 4.61, "valence_top_at": "zone-boundary point k = (0, 0.5, −0.5)", "conduction_bottom_at": "Γ", "valence_spin_splitting_meV": 0, "valence_spin_splitting_coefficient_α_eV_Å": 0, "conduction_spin_splitting_meV": 0, "conduction_spin_splitting_coefficient_α_eV_Å": 0}, "structure": {"cell": {"a": 3.87, "b": 6.471, "c": 10.507, "alpha": 106.22, "beta": 90.53, "gamma": 91.65}, "sites": [["Sr", "2i", 0.2194, 0.3324, 0.0831], ["Sr", "2i", 0.2524, 0.7647, 0.6111], ["B", "2i", 0.3284, 0.3449, 0.6708], ["B", "2i", 0.3288, 0.8753, 0.1959], ["O", "2i", 0.2185, 0.0802, 0.2209], ["O", "2i", 0.2487, 0.3305, 0.5423], ["O", "2i", 0.2721, 0.5257, 0.7701], ["O", "2i", 0.2893, 0.7223, 0.078], ["O", "2i", 0.4919, 0.1642, 0.6939]], "relaxed_in": "r²SCAN", "starting_structure": "a guess, made by putting other elements into another crystal's structure, and relaxing or resizing it with learned potentials"}, "ground_state": {"method": "r²SCAN", "program": "dft", "energy_above_hull_meV_per_atom": 12, "magnetic_order": "none"}, "notes_on_the_results": {"notes": ["Without the coupling, neither edge is a threefold level that lies clear of the other bands, so no split-off energy is given.", "The remaining notes are on the crystal's structure and ground state.", "Another structure of this formula, a measured one (COD 1510800) in space group P2_1/c, lies 8 meV per atom below the crystal."]}, "run_times": {"this_property": ["r²SCAN+SOC single point with band energies (18 atoms, 36 k-points, with a search for the band edges over many further k-points): 14 s on 16 vCPUs (AMD EPYC)."]}}